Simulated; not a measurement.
{"formula": "ScZrZn", "space_group": "I4mm", "property": "optical response and colour of a metal", "method": {"name": "r²SCAN", "program": "dft", "known_error": "In our tests on 21 metals, its reflectance near 633 nm missed the measured one by 4 percentage points in the median, but by 19 to 28 in copper, TiN and AuAl₂, and in an earlier test by 38 in VN."}, "notes": ["The spectrum is that of independent particles, without local fields or spin–orbit coupling. The free electrons' damping isn't calculated, but taken as 0.1 eV. The transitions between bands are smeared by 0.1 eV, and their lifetimes, which would smooth peaks and dips, are left out.", "A reflectance is a flat surface's at normal incidence, and the colour is that of its mirror reflection in daylight. They and ε are means over polarisations. The film is free-standing and has that mean ε, and the sunlight is AM1.5G. The sphere is far smaller than the wavelength, and a value for a range is a mean over photon energy. The dip is the lowest clear local minimum from 390 to 750 nm, and its place is only rough.", "The lowest plasmon is taken as the first energy at which ε₁ rises through zero with an ε₂ under 2, or under 5 if that zero is sharp. The strongest peak of energy loss can lie far higher. Over 8 eV ε₁ often grazes zero, so the plasmon can be many eV wide, and another zero could have counted. Its energy hasn't been tested against measurement."], "values": {"unscreened_plasma_energy_of_free_electrons_eV": 2.96, "least_unscreened_plasma_energy_over_polarisations_eV": 1.94, "polarisation_of_plasmon_and_onset": "across c", "lowest_plasmon_eV": 14.42, "interband_onset_eV": null, "reflectance_percent": {"450 nm": 57, "550 nm": 55, "633 nm": 56, "650 nm": 55}, "permittivity_at_633_nm": {"ε1": 0.78, "ε2": 23}, "dip_in_reflectance": {"wavelength_nm": 510, "reflectance_percent": 52}, "interband_ε2": {"0.5 eV": 62, "0.75 eV": 46, "1 eV": 40, "1.25 eV": 30, "1.5 eV": 21, "2 eV": 22, "3 eV": 12, "5 eV": 5.9}, "colour_CIELAB": {"L*": 79, "a*": 3, "b*": -1, "C*": 3}, "sunlight_absorbed_by_an_opaque_piece_percent": 42, "daylight_through_a_10_nm_film_percent": 23, "width_of_hyperbolic_range_eV": 0.0, "absorption_of_a_small_sphere_in_water_um2_per_um3": {"400 to 700 nm": 16, "700 to 1350 nm": 5.5}, "mean_interband_ε2_from_800_to_2500_nm": 39}, "structure": {"cell": {"a": 3.21, "c": 11.834}, "sites": [["Sc", "2a", 0, 0, 0], ["Zr", "2a", 0, 0, 0.3124], ["Zn", "2a", 0, 0, 0.6553]], "relaxed_in": "r²SCAN", "starting_structure": "a calculated one from the Alexandria database"}, "ground_state": {"method": "r²SCAN", "program": "dft", "energy_above_hull_meV_per_atom": 49, "magnetic_order": "none"}, "notes_on_the_results": {"notes": ["The free electrons' plasma energy is 2.96 eV (3.4 across c and 1.9 along c). The plasmon is given for light polarised across c, where the crystal conducts best. That polarisation's ε₁ first rises through zero at 1.45 eV, but with an ε₂ of 20 that is too damped to count as a plasmon. The lowest zero that is sharp, or has little loss, is the plasmon at 14.42 eV.", "Up to 8 eV, the mean ε₂ of the transitions between bands has a local peak of 6.0 at 6.1 eV. For light polarised across c, the ε₂ of the transitions between bands is already over 1 at 0.3 eV, the lowest energy that is looked at, so no onset is given. A clear window, in which it stays under 1 just above the plasmon, is looked for only where the plasmon lies under 5 eV.", "At 633 nm, by axis, ε is 3.5 + 24i across c and −4.6 + 19i along c. Depending on the polarisation, it reflects 55% across c and 58% along c, a contrast of 3 points.", "The absorption of a small sphere of it in water has no strong, clear peak between 0.5 and 5 eV, but rises to 91 μm² per μm³ by 5 eV. The sphere's plasmon needs ε₁ near −3.5 and a small ε₂.", "From 0.3 eV, the lowest energy that is looked at, to 1.10 eV, ε₁ is negative for one polarisation and positive for another, and that is the widest of several such stretches. But to count as hyperbolic it has to be larger in size than ε₂ in both, and no such range is 0.05 eV wide. Within that stretch it comes nearest at 0.30 eV, where ε is −87 + 117i across c and 55 + 88i along c."]}, "run_times": {"this_property": ["r²SCAN single point with independent-particle optics (3 atoms, 1,125 k-points, 47 bands, k·p interpolation between the k-points): 72 s on 4 vCPUs (Intel Xeon)."]}}